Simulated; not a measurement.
{"formula": "CaPaCl6", "space_group": "R-3", "property": "band gap", "method": {"name": "HSE06, without phonons or spin–orbit coupling", "program": "dft", "known_error": "We have no test on such magnets, and in our tests on four magnetic dioxides of actinides HSE06 missed the measured gap by 0.3 eV on average."}, "notes": ["Spin–orbit coupling, which is left out, splits a partly filled f shell, and may change this gap markedly.", "Coordinates of k are in the reciprocal axes of the conventional cell.", "The remaining notes are on the crystal's structure and ground state.", "Few compounds of Pa have been made, so a missing competing phase is likelier than usual.", "A partly filled 5f shell has several states in r²SCAN, and a calculation can end in one that is up to 0.1 eV per atom above the lowest, with another gap and another ranking of the magnetic orders.", "r²SCAN puts the filled 5f levels of protactinium too high and the empty ones too low, so the real gap may be much wider than r²SCAN's, as it was by 1.5 to 2 eV in our tests of three dioxides.", "r²SCAN+rVV10 can choose the wrong magnetic order, or give one to a crystal that really has none."], "caution": "The crystal's structure or ground state is in some doubt; see the notes after the results.", "values": {"band_gap_eV": 3.35, "gap_type": "direct", "valence_top_at": "zone-boundary point k = (0.5, 0, 0.5)", "conduction_bottom_at": "zone-boundary point k = (0.5, 0, 0.5)", "least_direct_gap_eV": 3.35, "band_gap_with_spin_orbit_eV": null}, "structure": {"cell": {"a": 6.545, "c": 18.582}, "sites": [["Ca", "3a", 0, 0, 0], ["Pa", "3b", 0, 0, 0.5], ["Cl", "18f", 0.0077, 0.3309, 0.2491]], "relaxed_in": "r²SCAN+rVV10", "starting_structure": "a calculated one from the Alexandria database"}, "ground_state": {"method": "r²SCAN+rVV10", "program": "dft", "energy_above_hull_meV_per_atom": 23, "band_gap_eV": 1.24, "band_gap_with_spin_orbit_eV": 1.04, "magnetic_order": "ferromagnetic", "kind_of_order_is_decided_in_this_method": false}, "notes_on_the_results": {"notes": ["Both edges belong to the majority spin.", "The valence bands are as high at Γ, to within 0.01 eV.", "HSE06 with spin–orbit coupling isn't set up here for magnets. The change that the coupling makes in r²SCAN+rVV10 would leave a gap of 3.14 eV, but what it does to this partly filled shell there needn't hold in HSE06.", "The remaining notes are on the crystal's structure and ground state.", "The ground state's moments on protactinium are the spins alone, without the orbital moments that spin–orbit coupling brings. The real moments on protactinium, and their order, may be quite different, or they may vanish.", "The magnetic order is undecided, since the lowest states are too close to rank with confidence.", "The gap depends on the order: in r²SCAN+rVV10 and on the same k-points, another state, with opposed spins and no net moment, has a gap that is 0.05 eV wider."]}, "run_times": {"this_property": ["HSE06 single point with band energies, 2 runs (8 atoms, 50 k-points, bands at 2 k-points, spin-polarised): 67 s to 3.0 min each on 16 vCPUs.", "PBEsol+U single point, 2 runs (8 atoms, 16 k-points, spin-polarised): 5 to 8 s each on 4 vCPUs (Intel Xeon).", "PBEsol+U search for the lowest filling of the orbitals (8 atoms, 16 k-points, spin-polarised, light settings): 11 s on 4 vCPUs (Intel Xeon).", "Together these used 67 vCPU-minutes."]}}